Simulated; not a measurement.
{"material": "amorphous Ge₃₅Se₆₅", "family": "selector and phase-change alloys", "design": {"base": "Se", "second": "Ge", "second_percent": 35, "third": null, "third_percent": 0, "fourth": null, "fourth_percent": 0}, "nominal_atomic_percent": {"Ge": 35.0, "Se": 65.0}, "method": "One cell of this glass, which learned potentials quenched from the melt and DFT then relaxed. One cell's values scatter about the glass's. The melts were cooled under a load, which was chosen to bring six trial glasses near their measured densities. So fast a quench leaves more disorder than a real glass has, and the composition may really crystallise or unmix. VASP then calculated the cells in r²SCAN+rVV10 at one k-point, without spin. A cell counts as relaxed if no force is over 0.15 eV/Å. A learned potential proposes how the ions follow a strain or a field, and directions in which it slides are pinned. That can leave one cell's modulus a fifth too high. The moduli are Voigt's averages, an upper bound. Neighbours are counted within 0.4 Å of the sum of their covalent radii but not across four-membered rings, and their means are over the atoms. The mean bond length averages each kind of bond's median. The formation energy is from the elements' crystals and molecules, whose runs had their own cutoff and k-meshes, with no correction. The electrons' responses are plain r²SCAN's. The spectrum is of independent electrons on a finer mesh, with the empty bands raised by HSE06's shift. Tauc's line is fitted where α is 100,000 to 400,000 per cm. The index is at 1550 nm, from that spectrum alone. The index leaves out the defects' absorption, below the Tauc gap or under 0.25 eV in r²SCAN. A nearly gapless cell's index can be a fifth from the others'.", "check_against_measurements": {"summary": "Against measurements on chalcogenide films and glasses, this method's mean error, and its root-mean-square error in a change, were: density 3% low and 4% (32 cases, and 1 with no value); Young's modulus 14% low and 20% (32 cases); index 7% high and 11% (18 cases); dielectric constant κ 4% high and 24% (8 cases, and 2 with no value); Tauc gap 22% low and 29% (27 cases). Over amorphous materials of all sorts, they were 1% high and 2% for 50 bond lengths, and 1% high and 13% for 53 coordination numbers. Between like materials the Tauc gap did no better than predicting no change. There were too few cases to judge dielectric constant κ. No formation energy or thermal conductivity was compared.", "properties": {"density": {"bar": "met", "least_change_taken_as_resolved": "10%"}, "Young's modulus": {"bar": "missed, with an error in a change of 20%, against a bar of 13% and 44% for predicting no change", "least_change_taken_as_resolved": "22%"}, "refractive index": {"bar": "missed, with an error in a change of 11%, against a bar of 3.5% and 22% for predicting no change", "least_change_taken_as_resolved": "13%"}, "mean bond length": {"bar": "missed, with an error in a change of 2.7% among films, against a bar of 2% and 22% for predicting no change", "least_change_taken_as_resolved": "4%"}, "mean coordination number": {"bar": "missed, with an error in a change of 13% (15% among films), against a bar of 10% and 69% for predicting no change", "least_change_taken_as_resolved": "17%"}}, "failed": {"Tauc gap, between like materials": "an error in a change of 29%, against a bar of 9% and 24% for predicting no change"}}, "atoms_in_the_cell": {"Ge": 35, "Se": 65}, "density_g_per_cm3": 4.292, "youngs_modulus_gpa": 16.995, "mean_coordination": 2.7, "mean_bond_length_angstrom": 2.387, "formation_energy_ev_per_atom": -0.202, "bulk_modulus_gpa": 12.56, "shear_modulus_gpa": 6.667, "failures": [], "structure_from_the_learned_potential": {"cubic_cell_side_angstrom": 14.333, "positions_angstrom": {"Ge": [[11.648, 5.556, 11.523], [11.25, 12.202, 8.781], [7.917, 4.627, 1.69], [8.614, 2.844, 5.692], [4.48, 11.945, 13.365], [0.711, 11.326, 0.729], [6.449, 1.19, 5.505], [4.666, 8.67, 0.3], [6.765, 7.087, 4.528], [9.098, 1.949, 12.756], [4.92, 3.965, 4.015], [7.53, 13.579, 12.581], [14.286, 5.913, 9.173], [5.826, 8.442, 7.763], [12.6, 11.198, 12.06], [10.874, 1.897, 1.292], [13.197, 10.22, 5.344], [1.945, 7.771, 1.318], [3.279, 13.348, 6.965], [2.198, 0.424, 0.327], [2.899, 2.475, 12.619], [13.309, 8.053, 3.084], [3.434, 6.991, 8.878], [8.4, 4.384, 12.359], [0.343, 11.769, 8.68], [5.999, 11.976, 6.335], [10.091, 11.097, 6.195], [2.907, 1.1, 3.966], [12.119, 2.484, 4.343], [8.444, 10.522, 4.315], [12.417, 4.697, 6.445], [2.495, 3.749, 9.976], [9.536, 3.867, 9.018], [12.814, 7.865, 13.823], [7.493, 10.788, 0.681]], "Se": [[0.671, 8.909, 13.861], [0.252, 10.021, 3.393], [3.613, 8.368, 6.95], [13.006, 1.679, 2.318], [3.312, 9.571, 2.078], [6.344, 9.409, 4.206], [6.933, 10.551, 7.99], [7.509, 4.474, 10.133], [5.564, 14.086, 7.523], [7.469, 12.67, 4.604], [4.652, 6.293, 3.848], [1.524, 7.396, 10.181], [9.374, 10.907, 2.158], [5.431, 7.648, 9.97], [0.66, 10.224, 6.896], [9.391, 12.973, 7.524], [9.685, 6.386, 12.522], [0.605, 6.353, 2.644], [11.601, 8.03, 1.495], [4.18, 9.747, 12.581], [8.483, 0.594, 10.887], [2.526, 12.644, 9.089], [7.627, 0.845, 0.028], [11.256, 3.373, 10.61], [13.091, 2.396, 6.493], [6.685, 4.945, 13.951], [8.562, 11.465, 13.0], [3.45, 4.775, 8.103], [2.208, 12.751, 13.28], [11.225, 9.938, 7.991], [10.204, 1.025, 4.695], [3.814, 11.541, 5.531], [1.611, 14.027, 2.5], [3.643, 6.532, 0.258], [1.909, 0.719, 6.112], [12.311, 7.019, 9.81], [3.264, 1.57, 10.443], [10.956, 12.587, 11.078], [8.596, 6.353, 3.227], [10.263, 5.389, 7.298], [0.744, 1.872, 13.497], [11.274, 1.208, 13.426], [12.987, 12.287, 14.111], [0.13, 10.548, 10.724], [11.822, 12.046, 4.83], [5.399, 13.242, 11.636], [5.574, 12.16, 1.158], [5.325, 3.213, 6.199], [10.2, 4.187, 1.082], [14.318, 6.073, 6.825], [13.337, 5.607, 13.203], [9.281, 0.59, 2.492], [4.231, 1.578, 0.033], [9.14, 1.85, 7.886], [11.996, 8.165, 5.064], [11.873, 4.829, 4.133], [11.372, 9.162, 12.441], [7.29, 6.806, 6.816], [13.171, 13.481, 8.183], [6.648, 2.897, 2.707], [0.127, 3.625, 9.782], [2.696, 3.371, 3.366], [2.984, 4.765, 12.058], [6.988, 8.47, 0.537], [5.06, 0.251, 3.706]]}}, "structure_relaxed_by_dft": {"cubic_cell_side_angstrom": 14.373, "positions_angstrom": {"Ge": [[11.645, 5.632, 11.641], [11.415, 12.401, 9.0], [7.852, 4.627, 1.704], [8.586, 2.781, 5.757], [4.389, 12.018, 13.213], [0.758, 11.317, 0.791], [6.506, 1.072, 5.536], [4.611, 8.714, 0.154], [6.591, 7.203, 4.387], [9.124, 1.904, 12.848], [4.93, 3.857, 4.058], [7.47, 13.599, 12.428], [14.286, 5.978, 9.261], [5.829, 8.416, 7.739], [12.721, 11.333, 12.183], [10.886, 1.932, 1.375], [13.189, 10.42, 5.455], [1.914, 7.826, 1.286], [3.428, 13.209, 6.96], [2.213, 0.411, 0.3], [2.886, 2.449, 12.566], [13.344, 8.227, 3.159], [3.406, 6.974, 8.844], [8.426, 4.353, 12.442], [0.394, 11.881, 8.778], [6.259, 11.843, 6.297], [9.972, 10.924, 6.616], [3.064, 0.91, 3.949], [12.135, 2.58, 4.428], [8.697, 10.101, 4.002], [12.416, 4.83, 6.525], [2.441, 3.736, 9.894], [9.608, 3.911, 9.072], [12.778, 8.002, 13.921], [7.447, 10.828, 0.342]], "Se": [[0.626, 8.978, 13.891], [0.252, 10.194, 3.477], [3.581, 8.44, 6.983], [13.036, 1.794, 2.396], [3.325, 9.61, 1.995], [6.234, 9.471, 3.955], [6.878, 10.504, 8.156], [7.553, 4.411, 10.191], [5.729, 13.977, 7.502], [7.87, 12.432, 4.713], [4.527, 6.162, 3.878], [1.557, 7.41, 10.233], [9.234, 11.135, 1.74], [5.454, 7.5, 9.914], [0.688, 10.403, 6.933], [9.47, 13.035, 7.887], [9.625, 6.426, 12.564], [0.563, 6.478, 2.666], [11.617, 8.245, 1.581], [4.116, 9.798, 12.455], [8.571, 0.654, 10.879], [2.684, 12.507, 9.099], [7.692, 0.632, 14.359], [11.277, 3.432, 10.747], [13.162, 2.537, 6.557], [6.646, 4.875, 13.978], [8.237, 11.365, 12.538], [3.321, 4.779, 7.984], [2.114, 12.802, 13.254], [11.599, 10.148, 8.465], [10.235, 1.047, 4.779], [4.053, 11.455, 5.495], [1.677, 13.982, 2.471], [3.561, 6.572, 0.164], [2.028, 0.518, 6.078], [12.346, 7.112, 9.954], [3.116, 1.521, 10.363], [11.192, 12.868, 11.316], [8.481, 6.386, 3.186], [10.287, 5.531, 7.443], [0.759, 1.913, 13.561], [11.326, 1.255, 13.546], [13.035, 12.283, 14.318], [0.258, 10.707, 10.876], [11.715, 12.136, 5.126], [5.274, 13.437, 11.545], [5.516, 12.176, 0.921], [5.243, 3.021, 6.243], [10.155, 4.206, 1.128], [14.296, 6.228, 6.914], [13.275, 5.698, 13.38], [9.392, 0.517, 2.564], [4.241, 1.567, 14.316], [9.421, 1.877, 7.906], [12.061, 8.281, 5.138], [11.804, 4.919, 4.219], [11.412, 9.308, 12.495], [7.255, 6.853, 6.642], [13.372, 13.703, 8.394], [6.665, 2.837, 2.718], [0.063, 3.674, 9.837], [2.761, 3.165, 3.329], [3.041, 4.733, 11.969], [6.929, 8.492, 0.339], [5.25, 0.078, 3.691]]}}, "run_times": ["melt and quench on a learned NEP in LAMMPS, and an anneal on PET-MAD-S 1.6, 6 runs (100 atoms): 713 to 1,383 s each on 4 vCPUs (AMD EPYC, Intel Xeon).", "r²SCAN+rVV10 relaxation in VASP, 6 runs (100 atoms): 389 to 2,825 s each on 16 vCPUs (AMD EPYC, Intel Xeon).", "r²SCAN response to a field in VASP, 4 runs (100 atoms): 1,396 to 2,297 s each on 16 vCPUs (AMD EPYC).", "r²SCAN+rVV10 force constants in VASP, 4 runs (100 atoms): 418 to 488 s each on 16 vCPUs (AMD EPYC, Intel Xeon).", "r²SCAN+rVV10 elastic constants in VASP, 6 runs (100 atoms): 781 to 1,011 s each on 16 vCPUs (AMD EPYC, Intel Xeon).", "HSE06 levels in VASP, 4 runs (100 atoms): 139 to 210 s each on 16 vCPUs (AMD EPYC, Intel Xeon).", "r²SCAN optical spectrum in VASP, 4 runs (100 atoms): 366 to 671 s each on 16 vCPUs (AMD EPYC, Intel Xeon)."]}